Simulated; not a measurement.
{"formula": "RbTl3U2Te6", "space_group": "C2/m", "property": "orbital make-up of the electronic states", "method": {"name": "r²SCAN+rVV10, with Löwdin's projections of the states", "program": "our DFT code", "known_error": "In our tests on 61 crystals, our DFT code and VASP agreed within 0.05 eV on a centre and 1 point on a share nine times in ten, but another choice of orbitals often changes a share by 10 to 60% of itself, and typically moves a centre by 0.1 eV, or by 0.3 for an early metal's d and 0.7 for a metal's p."}, "notes": ["Our DFT code projects the states on free atoms' orbitals, made orthogonal by Löwdin's method, and our own script averages over energy, so counts and shares are approximate.", "A shell's centre is the mean energy of the middle 80% of its filled states, over all its element's atoms, and its marks are the means around their 10% and 90% points. Its count includes its share of the bonds, so a formally empty shell has one too.", "In reality the 5f states of U are much changed by spin–orbit coupling and by correlation, which are left out, so their figures are only a rough guide.", "The shares of the highest filled and the lowest empty state are means over any states that are degenerate with them. Those within 0.3 eV can differ, since a flatter band nearby can outweigh that state.", "The rest of the states lies in shells that aren't named, such as most elements' outer s, or in no orbital, as between the atoms. Most metals' empty p shells aren't projected on, so their neighbours' counts and shares take in part of that weight.", "The d shell of U is wide enough to take in part of the neighbours' states, so its weight in the filled states can be too high.", "These states are calculated without spin–orbit coupling, which would split Rb 4p, Te 5p and Tl 6p, and could mix or swap the make-up of the band edges.", "The remaining notes are on the crystal's structure and ground state.", "A partly filled 5f shell has several states in r²SCAN, and a calculation can end in one that is up to 0.1 eV per atom above the lowest, with another gap and another ranking of the magnetic orders.", "The ground state's moments on uranium are the spins alone, without the orbital moments that spin–orbit coupling brings. The real moments on uranium, and their order, may be quite different, or they may vanish.", "The ground state's two gaps alone don't show whether spin–orbit coupling has inverted the bands.", "With spin–orbit coupling a gap in r²SCAN+rVV10 is usually too narrow, unless the bands are inverted, so it needn't be nearer the real one than the gap without.", "r²SCAN+rVV10 can choose the wrong magnetic order, or give one to a crystal that really has none."], "caution": "The crystal's structure or ground state is in some doubt; see the notes after the results.", "values": {"filled_shells": {"Rb 4p": {"electrons_per_atom": 6.0, "centre_eV": -10.96, "lower_mark_eV": -11.2, "upper_mark_eV": -10.2}, "Tl 6s": {"electrons_per_atom": 1.9, "centre_eV": -4.86, "lower_mark_eV": -5.9, "upper_mark_eV": -1.0}, "Tl 6p": {"electrons_per_atom": 1.1, "centre_eV": null, "lower_mark_eV": null, "upper_mark_eV": -1.3}, "U 6d": {"electrons_per_atom": 2.4, "centre_eV": null, "lower_mark_eV": null, "upper_mark_eV": -1.0}, "U 5f": {"electrons_per_atom": 2.9, "centre_eV": -0.62, "lower_mark_eV": -1.7, "upper_mark_eV": -0.2}, "Te 5s": {"electrons_per_atom": 1.7, "centre_eV": -10.43, "lower_mark_eV": -11.3, "upper_mark_eV": -8.8}, "Te 5p": {"electrons_per_atom": 4.4, "centre_eV": -1.91, "lower_mark_eV": -3.7, "upper_mark_eV": -0.7}}, "shares_within_0.3_eV_of_the_valence_band_top_percent": {"U 5f": 49, "Te 5p": 34, "Tl 6s": 8, "U 6d": 5, "Tl 6p": 1, "Te 5s": 1, "the rest": 2}, "shares_within_0.3_eV_of_the_conduction_band_bottom_percent": {"U 5f": 71, "Te 5p": 20, "U 6d": 3, "Tl 6p": 3, "Tl 6s": 1, "the rest": 2}, "shares_of_the_highest_filled_state_percent": {"Te 5p": 55, "U 5f": 24, "Tl 6s": 15, "U 6d": 4, "Tl 6p": 1, "Te 5s": 1, "the rest": 2}, "shares_of_the_lowest_empty_state_percent": {"U 5f": 78, "Te 5p": 15, "Tl 6p": 3, "U 6d": 2, "the rest": 2}}, "structure": {"cell": {"a": 20.616, "b": 4.563, "c": 9.715, "beta": 103.16}, "sites": [["Rb", "2a", 0, 0, 0], ["Tl", "2c", 0, 0, 0.5], ["Tl", "4i", 0.3441, 0, 0.1667], ["U", "4i", 0.3269, 0, 0.6665], ["Te", "4i", 0.173, 0, 0.563], ["Te", "4i", 0.1813, 0, 0.1216], ["Te", "4i", 0.4714, 0, 0.7218]], "relaxed_in": "r²SCAN+rVV10", "starting_structure": "a calculated one from the Alexandria database"}, "ground_state": {"method": "r²SCAN+rVV10", "program": "our DFT code", "energy_above_hull_meV_per_atom": 45, "magnetic_order": "antiferromagnetic"}, "notes_on_the_results": {"notes": ["Part of Tl 6p lies far down, among the s bands, which pull its lower mark down to −10.5 eV, and can pull its centre too, which comes out at −3.51 eV, so neither is given as a value.", "Part of U 6d lies far down, among the s bands, which pull its lower mark down to −10.2 eV, and can pull its centre too, which comes out at −3.07 eV, so neither is given as a value.", "Energies are from the valence-band top, and states are counted down to −12 eV, or −17 for Rb 4p, Tl 6s, Tl 6p, U 6d, Te 5s and Te 5p. A shell may have gaps between its marks, so its centre is a mean and needn't be a level. Weight in a distant band can pull a mark far out, and the centre too.", "The highest energy at which Rb 4p holds most of the states is −10.90 eV, with no empty range between that and the next filled states.", "The remaining notes are on the crystal's structure and ground state.", "In r²SCAN+rVV10, a gap as narrow as this crystal's is often half the real one, or less."]}, "run_times": {"this_property": ["Our DFT code, r²SCAN+rVV10 single point with density of states (12 atoms, 147 k-points, 1,014-point k-mesh for the density of states, spin-polarised): 22 min on 16 vCPUs (Intel Xeon)."]}}